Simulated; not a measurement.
{"material": "amorphous SiO₂/largely crystalline HfO₂ with an oxide layer of Rb", "family": "dipole layers between amorphous silica and largely crystalline hafnia", "design": {"dopant": "Rb", "codopant": null, "share": 50}, "added_cations_1e14_per_cm2": {"Rb": 7.26}, "method": "Learned potentials made this structure. NEP89 quenched the two films, and PET-MAD relaxed them, and then, with every mass set to 25 u, melted the middle of the stack at 5000 K, held it at 3200 K for 4.5 ps, cooled it to 1400 K in 9 ps and then to 100 K, and relaxed it. r²SCAN at 500 eV (PAW, Γ point, dipole correction) then relaxed it for up to 12 steps, towards 0.12 eV/Å. Atoms tagged 0 stayed where the potentials put them, and those tagged 2 moved as one body. The undoped stacks' and crystalline oxides' values were calculated beforehand in the DFT code, with the same PAW files. A threshold shift is the vacuum step of a blank, which is the same stack with a layer of HfO₂, less this stack's.", "check_against_measurements": "This method missed its check: for six elements, differences between mean shifts were 0.32 V off, where 0.25 was allowed and predicting no change gives 0.44. That supports a large change's direction, and not its size. The other quantities are unchecked. No measured shift was compared for Rb.", "limits": "There is no silicon channel, gate metal or fixed charge, and the layer was put at the interface by hand. The potentials have no explicit long-range electrostatics. PET-MAD's energies favour large dipoles more than r²SCAN's do, so it probably exaggerates differences between layers. The slab's free faces can set its gap. The melt's height is fixed by an assumed volume for each oxide, which the added thickness mostly repeats.", "note": "This is one small glass. Its step scatters from glass to glass by 0.6 to 1.2 V, depending on the layer, so only the mean of many is a prediction. A state's shares are as the DFT code divides it among the atoms, and another division would give other shares.", "zero_of_the_shifts": "The blank only adds HfO₂ to HfO₂, which should shift nothing, yet its vacuum step lies 0.26 ± 0.05 V from that of the stack with no layer, for an unknown cause. So the zero of these shifts is unsure by about that much, and those from the blank were mostly more negative than the measured ones.", "threshold_shift_of_all_cells_V": {"mean": -2.166, "standard_error": 0.126, "cells": 112, "mean_from_the_stack_with_no_layer": -1.906}, "r2SCAN": {"vacuum_step_hafnia_less_silica_eV": 1.743, "slab_gap_eV": 2.647, "highest_filled_state_shares": {"Si": 0.0, "O": 0.95, "Hf": 0.05, "Rb": 0.0}, "lowest_empty_state_shares": {"Si": 0.24, "O": 0.69, "Hf": 0.0, "Rb": 0.06}, "threshold_shift_V": -3.116, "largest_force_left_eV_per_angstrom": 0.19, "dopants": {"Rb": {"effective_coordination_number": 4.45, "oxygen_bond_angstrom": 2.83, "share_of_its_oxygens_on_Si": 0.58, "share_of_its_oxygens_on_Hf": 0.42}}, "Si_O_Si_bridges": 46, "oxygens_on_one_Si": 4, "O_O_bonds": 0}, "structure_from_the_learned_potentials": {"cell_angstrom": [10.5, 10.5, 29.0], "elements": "Si Si Si O Si O Si O O O O Si Si Si Si O O Si O Si Si O O Si O Si O O Si O O Si O Si O Si Si O Si Si Si O O O O O O O O Si O O O O Si O O O O O O O O O O O O O O O O O O Hf Hf O O O O O O O O O Hf O O O O O O O O Hf O O O Hf O Hf O O Hf O Hf Hf Hf O O O Hf O O Hf Hf O O Hf O O Hf Hf O O O Hf Hf O O Hf Hf O Hf O O O O Hf Hf O O Hf O O O Rb Rb Rb O Rb O Rb O Rb Rb Rb", "tags": "101111000111011101011101101001101000010001110000010101001001000001010111211112112111222122212111221211221122222222112222112121111211212112121221111111111111", "positions_angstrom": [[2.73, 6.847, 11.261], [4.583, 10.281, 6.011], [5.577, 6.058, 10.972], [0.933, 1.371, 10.355], [10.41, 0.074, 10.324], [8.494, 1.981, 11.875], [7.96, 3.932, 8.396], [3.571, 0.845, 5.253], [2.392, 4.998, 7.515], [10.027, 4.269, 11.98], [5.762, 6.87, 9.551], [8.258, 7.421, 11.872], [2.43, 1.911, 5.77], [2.459, 1.286, 10.92], [4.811, 2.967, 10.407], [3.261, 0.512, 9.743], [4.439, 0.126, 7.614], [0.161, 5.58, 12.826], [9.932, 1.533, 7.269], [8.628, 3.614, 11.544], [6.94, 2.243, 12.507], [4.293, 6.65, 11.835], [4.771, 2.489, 8.792], [1.557, 9.479, 12.492], [5.217, 4.508, 10.597], [3.667, 1.329, 8.415], [3.025, 6.418, 9.705], [2.744, 3.464, 5.342], [8.448, 7.494, 6.568], [0.085, 9.97, 11.841], [2.488, 0.405, 12.275], [3.612, 7.319, 6.298], [0.477, 5.189, 14.311], [7.721, 10.218, 5.829], [0.664, 5.128, 5.649], [2.115, 6.365, 8.346], [6.062, 6.389, 8.036], [9.463, 6.709, 12.739], [2.249, 4.91, 5.89], [8.604, 1.15, 8.123], [9.87, 1.815, 5.665], [3.285, 2.696, 11.053], [7.309, 3.881, 12.528], [8.965, 7.611, 10.376], [9.361, 3.34, 5.328], [0.924, 1.578, 5.2], [7.606, 2.42, 7.938], [9.434, 7.773, 7.845], [8.337, 8.736, 5.527], [10.122, 7.803, 9.263], [4.711, 6.505, 7.176], [5.857, 2.018, 11.224], [7.852, 10.403, 7.442], [6.466, 1.546, 13.816], [9.651, 4.77, 6.071], [9.295, 4.494, 7.644], [0.676, 6.583, 9.102], [6.132, 10.405, 5.484], [3.072, 6.178, 5.242], [8.29, 3.934, 9.985], [4.128, 8.732, 5.712], [7.008, 7.414, 7.261], [8.808, 6.131, 5.737], [6.715, 4.896, 8.026], [2.352, 7.602, 7.307], [7.65, 8.721, 12.508], [8.712, 0.802, 5.086], [2.336, 8.415, 11.477], [2.51, 1.845, 7.397], [9.032, 0.658, 9.621], [6.994, 6.331, 11.689], [1.569, 5.985, 12.0], [8.651, 1.64, 23.841], [3.194, 6.887, 19.78], [8.425, 10.356, 19.784], [4.519, 5.209, 20.147], [4.534, 8.621, 20.257], [8.621, 3.39, 21.886], [2.173, 4.029, 17.953], [2.069, 1.763, 19.506], [0.966, 8.626, 23.914], [2.03, 8.651, 20.131], [7.234, 1.556, 20.252], [1.976, 5.186, 20.194], [4.776, 5.128, 22.37], [8.655, 8.632, 23.85], [8.618, 10.379, 21.894], [9.76, 5.16, 20.254], [5.895, 3.381, 22.074], [3.405, 1.632, 23.853], [8.624, 6.89, 21.885], [4.482, 1.632, 20.27], [0.651, 6.884, 22.085], [3.233, 3.495, 19.628], [7.045, 7.126, 18.117], [10.038, 3.44, 18.319], [3.407, 8.623, 23.841], [7.365, 6.881, 23.467], [9.74, 10.181, 18.196], [10.031, 5.136, 22.372], [6.14, 5.058, 16.359], [7.336, 5.045, 19.567], [7.36, 3.386, 23.467], [3.372, 6.861, 21.893], [8.388, 6.834, 19.708], [3.102, 10.466, 19.707], [10.031, 8.631, 22.384], [3.366, 10.385, 21.896], [3.366, 3.372, 21.887], [3.405, 5.119, 23.847], [10.032, 1.633, 22.379], [0.964, 1.634, 23.909], [0.962, 5.134, 23.905], [7.363, 10.383, 23.475], [5.831, 8.688, 18.709], [9.798, 6.868, 18.221], [0.643, 3.383, 22.088], [2.116, 10.379, 23.484], [6.216, 8.629, 23.898], [0.644, 10.381, 22.101], [8.5, 3.28, 19.679], [5.798, 5.317, 18.206], [6.21, 5.132, 23.896], [0.318, 1.615, 16.278], [8.652, 5.14, 23.837], [0.671, 5.164, 18.691], [5.915, 1.573, 18.77], [7.023, 10.344, 18.236], [4.813, 3.333, 18.308], [2.115, 6.875, 23.477], [0.598, 8.587, 18.724], [1.78, 6.938, 18.22], [4.774, 1.633, 22.376], [9.784, 8.608, 20.261], [6.212, 1.638, 23.9], [9.773, 1.534, 20.115], [7.266, 8.613, 20.13], [4.783, 8.627, 22.374], [0.46, 1.413, 18.158], [5.89, 10.382, 22.09], [1.747, 10.176, 18.133], [2.115, 3.379, 23.475], [5.897, 6.878, 22.076], [7.381, 2.778, 18.06], [4.553, 10.408, 18.3], [5.177, 9.596, 13.361], [4.633, 3.063, 15.593], [6.42, 9.694, 9.869], [4.522, 7.019, 18.19], [8.584, 3.298, 15.776], [1.506, 9.054, 13.983], [2.546, 6.83, 15.571], [0.319, 9.28, 9.417], [8.176, 6.696, 15.635], [1.229, 2.551, 14.041], [9.539, 10.063, 15.037]]}, "structure_after_r2SCAN": {"cell_angstrom": [10.5, 10.5, 29.0], "elements": "Si Si Si O Si O Si O O O O Si Si Si Si O O Si O Si Si O O Si O Si O O Si O O Si O Si O Si Si O Si Si Si O O O O O O O O Si O O O O Si O O O O O O O O O O O O O O O O O O Hf Hf O O O O O O O O O Hf O O O O O O O O Hf O O O Hf O Hf O O Hf O Hf Hf Hf O O O Hf O O Hf Hf O O Hf O O Hf Hf O O O Hf Hf O O Hf Hf O Hf O O O O Hf Hf O O Hf O O O Rb Rb Rb O Rb O Rb O Rb Rb Rb", "tags": "101111000111011101011101101001101000010001110000010101001001000001010111211112112111222122212111221211221122222222112222112121111211212112121221111111111111", "positions_angstrom": [[2.767, 6.85, 11.242], [4.583, 10.281, 6.011], [5.61, 6.036, 10.968], [0.958, 1.382, 10.33], [10.449, 0.08, 10.296], [8.62, 1.955, 11.697], [7.96, 3.932, 8.396], [3.571, 0.845, 5.253], [2.392, 4.998, 7.515], [10.074, 4.294, 11.901], [5.773, 6.858, 9.548], [8.283, 7.401, 11.841], [2.43, 1.911, 5.77], [2.47, 1.29, 10.943], [4.844, 2.948, 10.403], [3.26, 0.526, 9.74], [4.439, 0.126, 7.614], [0.204, 5.574, 12.782], [9.932, 1.533, 7.269], [8.7, 3.603, 11.497], [7.086, 2.099, 12.358], [4.326, 6.632, 11.809], [4.771, 2.489, 8.792], [1.592, 9.454, 12.452], [5.252, 4.486, 10.604], [3.667, 1.329, 8.415], [3.042, 6.405, 9.681], [2.744, 3.464, 5.342], [8.448, 7.494, 6.568], [0.112, 9.935, 11.786], [2.491, 0.387, 12.266], [3.612, 7.319, 6.298], [0.451, 5.208, 14.276], [7.721, 10.218, 5.829], [0.664, 5.128, 5.649], [2.115, 6.365, 8.346], [6.062, 6.389, 8.036], [9.518, 6.707, 12.644], [2.249, 4.91, 5.89], [8.604, 1.15, 8.123], [9.87, 1.815, 5.665], [3.343, 2.676, 11.075], [7.383, 3.753, 12.514], [8.959, 7.662, 10.342], [9.361, 3.34, 5.328], [0.924, 1.578, 5.2], [7.606, 2.42, 7.938], [9.434, 7.773, 7.845], [8.337, 8.736, 5.527], [10.14, 7.833, 9.254], [4.711, 6.505, 7.176], [5.936, 1.987, 11.137], [7.852, 10.403, 7.442], [6.721, 1.264, 13.612], [9.651, 4.77, 6.071], [9.295, 4.494, 7.644], [0.677, 6.591, 9.093], [6.132, 10.405, 5.484], [3.072, 6.178, 5.242], [8.294, 3.976, 9.967], [4.128, 8.732, 5.712], [7.008, 7.414, 7.261], [8.808, 6.131, 5.737], [6.715, 4.896, 8.026], [2.352, 7.602, 7.307], [7.632, 8.656, 12.526], [8.712, 0.802, 5.086], [2.364, 8.416, 11.39], [2.51, 1.845, 7.397], [9.057, 0.627, 9.587], [7.051, 6.269, 11.65], [1.623, 5.975, 11.984], [8.312, 1.808, 23.298], [2.855, 7.054, 19.261], [8.096, 10.52, 19.248], [4.195, 5.369, 19.568], [4.181, 8.814, 19.717], [8.282, 3.558, 21.344], [1.806, 4.132, 17.43], [1.744, 1.913, 19.04], [0.628, 8.794, 23.372], [1.69, 8.804, 19.605], [6.912, 1.746, 19.661], [1.658, 5.331, 19.654], [4.437, 5.296, 21.828], [8.316, 8.8, 23.308], [8.28, 10.547, 21.352], [9.416, 5.331, 19.71], [5.557, 3.549, 21.532], [3.067, 1.8, 23.31], [8.285, 7.058, 21.342], [4.166, 1.804, 19.699], [0.312, 7.052, 21.542], [2.91, 3.645, 19.093], [6.727, 7.312, 17.604], [9.698, 3.599, 17.815], [3.068, 8.791, 23.298], [7.026, 7.049, 22.924], [9.421, 10.334, 17.674], [9.692, 5.304, 21.829], [5.654, 5.463, 15.784], [7.0, 5.224, 19.031], [7.021, 3.554, 22.924], [3.033, 7.029, 21.35], [8.072, 7.015, 19.193], [2.794, 10.609, 19.179], [9.692, 8.799, 21.841], [3.027, 10.553, 21.353], [3.028, 3.54, 21.344], [3.066, 5.287, 23.304], [9.693, 1.801, 21.836], [0.626, 1.802, 23.366], [0.623, 5.302, 23.362], [7.024, 10.551, 22.932], [5.515, 8.858, 18.223], [9.475, 7.024, 17.696], [0.305, 3.551, 21.546], [1.777, 10.547, 22.942], [5.877, 8.797, 23.356], [0.306, 10.549, 21.558], [8.148, 3.468, 19.137], [5.453, 5.5, 17.693], [5.871, 5.3, 23.353], [0.065, 1.757, 15.848], [8.313, 5.308, 23.295], [0.339, 5.328, 18.178], [5.584, 1.749, 18.208], [6.7, 10.508, 17.664], [4.455, 3.499, 17.701], [1.776, 7.043, 22.935], [0.284, 8.742, 18.195], [1.464, 7.083, 17.697], [4.436, 1.801, 21.834], [9.446, 8.766, 19.707], [5.874, 1.806, 23.357], [9.431, 1.697, 19.576], [6.926, 8.802, 19.62], [4.444, 8.795, 21.831], [0.147, 1.559, 17.743], [5.552, 10.55, 21.548], [1.437, 10.343, 17.63], [1.776, 3.547, 22.933], [5.558, 7.046, 21.533], [7.015, 3.016, 17.458], [4.231, 10.564, 17.726], [5.541, 9.472, 14.292], [5.221, 3.101, 15.014], [6.322, 9.685, 10.14], [4.202, 7.211, 17.682], [8.648, 3.445, 15.306], [1.52, 8.952, 13.91], [2.682, 6.78, 15.29], [0.354, 9.299, 9.355], [8.049, 6.771, 15.299], [1.947, 3.044, 14.874], [9.476, 10.191, 14.607]]}, "run_times": ["melt and quench of 2 cells with the learned potential PET-MAD, 64 runs (156 atoms): 2,021 to 5,232 s each on 4 vCPUs (AMD EPYC, Intel Xeon).", "r²SCAN relaxation, 121 runs (156 atoms): 140 to 1,164 s each on 16 vCPUs (AMD EPYC, Intel Xeon).", "HSE06 single point, 4 runs (156 atoms): 389 to 1,005 s each on 16 vCPUs (AMD EPYC, Intel Xeon)."]}